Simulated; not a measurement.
{"formula": "Y2ScInS6", "space_group": "R3", "property": "effective masses", "method": {"name": "r²SCAN without spin–orbit coupling or phonons, as the bare bands' conductivity masses, averaged over each edge's carriers at 300 K", "program": "The DFT code and BoltzTraP2 26.3.1", "known_error": "In our tests against HSE06 with spin–orbit coupling, r²SCAN's mean masses were 8% off for the electrons of 12 semiconductors and 13% off for the holes of nine, which were mostly too light."}, "notes": ["A carrier's mass is the harmonic mean over directions.", "The distance to the next band is the least at one k-point, among the states within 0.1 eV of the edge.", "Spin–orbit coupling on its heavy atoms can change the masses markedly.", "Coordinates of k are in the reciprocal axes of the conventional cell.", "The remaining notes are on the crystal's structure and ground state.", "The gap in r²SCAN is typically 20 to 30% too narrow, by our tests."], "values": {"electron_mass_mₑ": 0.97, "electron_masses_by_direction_mₑ": {"in the ab plane": 0.93, "along c": 1.1}, "electron_density_of_states_mass_mₑ": 2.7, "effective_density_of_conduction_states_at_300_K_per_cm3": 1.1e+20, "conduction_bottom_at": "zone-boundary point k = (0, 0.5, 1)", "distance_to_the_next_conduction_band_eV": 0.81, "hole_mass_mₑ": 1.4, "hole_masses_by_direction_mₑ": {"in the ab plane": 2.2, "along c": 0.78}, "hole_density_of_states_mass_mₑ": 1.5, "effective_density_of_valence_states_at_300_K_per_cm3": 4.6e+19, "valence_top_at": "Γ", "distance_to_the_next_valence_band_eV": 0.0}, "structure": {"cell": {"a": 6.731, "c": 17.961}, "sites": [["Y", "3a", 0, 0, 0], ["Y", "3a", 0, 0, 0.4954], ["Sc", "3a", 0, 0, 0.6978], ["In", "3a", 0, 0, 0.2024], ["S", "9b", 0.0415, 0.348, 0.7683], ["S", "9b", 0.0427, 0.684, 0.2684]], "relaxed_in": "r²SCAN", "starting_structure": "a calculated one from the Alexandria database"}, "ground_state": {"method": "r²SCAN", "program": "dft", "energy_above_hull_meV_per_atom": 52, "magnetic_order": "none"}, "run_times": {"this_property": ["r²SCAN single point with band energies, 2 runs (10 atoms, 50 k-points): 18 s (bands at 40 k-points) and 18 s (bands at 52 k-points) on 4 vCPUs (AMD EPYC).", "r²SCAN single point with band energies, 4 runs (10 atoms, 50 k-points): from 18 s to 23 s (both of those: bands at 320 k-points) on 16 vCPUs (AMD EPYC), summing to 79 s.", "BoltzTraP2, band interpolation and Boltzmann transport (10 atoms, 4 bands, 598 irreducible k-points): 25 s on 4 vCPUs (AMD EPYC).", "Together these used 25 vCPU-minutes."]}}